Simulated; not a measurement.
{"material": "Fm-3m ThN(100) on Fm-3m YB₁₂(100)", "family": "joints between two conductors", "design": {"substrate": "YB12", "film": "ThN", "fit": 1}, "method": "One abrupt interface between two stoichiometric slabs in vacuum, at 0 K, with the film strained to the substrate. Indices are on the axes of each space group's standard setting. Each crystal was relaxed beforehand in r²SCAN+rVV10 in VASP. The learned potential PET-MAD ranked its faces and endings, and with D3 chose the arrangement, and but for magnetic metals and some other magnets set the film's thinning and inner displacements and each slab's far face, which DFT holds as they are. r²SCAN+rVV10 in our DFT code (PAW, 480 eV, dipole correction) relaxed up to 6 Å on each side of the interface, and the same atoms of each slab alone, for up to three pairs of endings. The values are those of the pair with the highest work of separation less the cost of its two cuts, which is the potential's less what the bare slabs gain in DFT.", "check_against_measurements": {"summary": "The works were compared with published values for 30 pairs. The 6 pairs of solid elements, whose values rest on estimated surface energies, were 0.27 J/m² off (root mean square), but the 24 of a metal on a carbide, nitride or boride, mostly measured as liquid drops and then raised by 28% (the median by which the solid metals' calculated surface energies exceed their liquids' measured surface tensions), were 1.3 J/m² too high on average, and their differences hardly beat predicting none (1.15 against 1.26 J/m²). The work functions of 41 faces, nearly all of elements, were 0.31 eV off, and 0.11 eV too low on average. Works between other compounds, and the distance, are unchecked. About a fifth of the library was added after this comparison: most of its magnets, ordered alloys and semimetals, every crystal of over 24 atoms, and those with Pr, Nd or a noble gas.", "properties": {"work of separation": {"bar": "missed, with an error in a change of 1.18 J/m², against a bar of 0.45 and 1.44 for predicting no change", "least_change_taken_as_resolved": "1.45 J/m²"}, "contact potential": {"bar": "missed, with an error in a change of 0.41 eV, against a bar of 0.30 and 0.82 for predicting no change", "least_change_taken_as_resolved": "0.45 eV"}}}, "warnings": ["Nothing tests how far the two crystals would react in time, or whether this interface could be grown. Other faces, endings or oxygen contents can give very different values."], "substrate": {"formula": "YB12", "space_group": "Fm-3m", "lattice_lengths_A": [7.488, 7.488, 7.488], "face": "(100)", "cells_in_the_ending": 1, "outer_planes_before_relaxing": "B₄, B₄ at 1.2 Å, YB₄ at 2.5 Å", "on_the_relaxed_bare_face": "each element's outermost atom lies at a depth of 0.0 Å for B and 2.5 Å for Y", "bare_work_function_eV": 5.15}, "film": {"formula": "ThN", "space_group": "Fm-3m", "lattice_lengths_A": [5.16, 5.16, 5.16], "face": "(100)", "cells_in_the_ending": 1, "outer_planes_before_relaxing": "ThN, ThN at 2.6 Å", "on_the_relaxed_bare_face": "each element's outermost atom lies at a depth of 0.0 Å for Th and 0.0 Å for N", "note": "The lattice lengths are the unstrained crystal's, and the bare levels the strained film's.", "bare_work_function_eV": 2.59}, "fit": "2 cells of ThN(100) on 1 of YB₁₂(100), with [010] along [011], in 28.0 Å² and 59 atoms; the film is strained by +2.6% and +2.6% in the plane and −1.5% along its normal", "values": {"work_of_separation_J_per_m2": 3.82, "shortest_distance_across_A": 1.55, "contact_potential_eV": -2.56}, "standard_errors": {}, "definitions": {"work_of_separation_J_per_m2": "The energy to part the interface into two relaxed slabs, with the film still strained.", "shortest_distance_across_A": "The shortest distance between an atom of the substrate and one of the film.", "contact_potential_eV": "The film's work function less the substrate's, on the bare faces that join."}, "search": ["the learned potential PET-MAD, with D3's dispersion, relaxed 32 placings of 2 pairs of endings, and has a work of separation of 3.97 J/m² for this one", "YB₁₂ ends, before relaxing and in one cell of its face, in B₄, B₄ at 1.2 Å, YB₄ at 2.5 Å", "ThN ends, before relaxing and in one cell of its face, in ThN, ThN at 2.6 Å"], "other_endings": [], "bonding": "shortest distance across 1.55 Å (N–B, the film's atom first); contacts within 1.17 times their covalent radii and 0.7 Å of both atoms' shortest: N–B 7.1 per nm² at 1.55 Å, Th–B 14.3 per nm² at 2.42–3.03 Å", "structure": {"cell_A": [[5.295, 0.0, 0.0], [0.0, 5.295, 0.0], [0.0, 0.0, 35.84]], "symbols": "Y B B B B B B B B B B B B Y B B B B B B B B B B B B Y B B B B B B B B B B B B Th N Th N Th N Th N Th N Th N Th N Th N Th N Th N", "substrate_atoms": 39, "positions_from_the_learned_potential_A": [[2.63, 2.66, 7.21], [3.71, 0.28, 7.09], [2.04, 0.1, 7.33], [5.19, 3.24, 7.35], [5.01, 1.57, 7.08], [0.92, 0.94, 8.29], [4.36, 4.37, 8.29], [0.98, 4.31, 8.2], [4.46, 0.84, 8.54], [1.78, 1.75, 9.57], [3.54, 3.51, 9.57], [1.76, 3.53, 9.54], [3.57, 1.72, 9.7], [0.01, 5.29, 10.84], [0.88, 2.67, 10.84], [4.46, 2.69, 10.86], [2.6, 0.83, 10.86], [2.63, 4.42, 10.84], [3.54, 3.54, 12.1], [1.75, 1.75, 12.1], [3.54, 1.75, 12.1], [1.75, 3.54, 12.1], [4.42, 4.42, 13.35], [0.87, 0.88, 13.35], [4.38, 0.91, 13.34], [0.91, 4.38, 13.35], [2.64, 2.65, 14.36], [3.51, 0.06, 14.63], [1.78, 5.25, 14.63], [0.04, 3.51, 14.63], [5.24, 1.78, 14.63], [1.03, 1.03, 15.81], [4.26, 4.27, 15.8], [0.66, 4.63, 16.18], [4.62, 0.67, 16.18], [2.06, 2.08, 16.69], [3.22, 3.23, 16.69], [1.59, 3.71, 17.43], [3.69, 1.6, 17.43], [3.96, 3.98, 28.76], [3.96, 1.33, 28.7], [3.96, 1.33, 26.29], [3.96, 3.98, 26.43], [3.96, 3.98, 23.82], [3.96, 1.33, 23.82], [3.94, 1.35, 21.35], [3.96, 3.99, 21.32], [4.08, 4.1, 18.77], [3.82, 1.47, 18.96], [1.32, 1.33, 28.76], [1.31, 3.98, 28.7], [1.31, 3.98, 26.29], [1.31, 1.33, 26.43], [1.31, 1.33, 23.82], [1.31, 3.98, 23.82], [1.33, 3.96, 21.35], [1.3, 1.33, 21.32], [1.19, 1.22, 18.77], [1.45, 3.84, 18.96]], "relaxed_positions_A": [[2.63, 2.66, 7.21], [3.71, 0.28, 7.09], [2.04, 0.1, 7.33], [5.19, 3.24, 7.35], [5.01, 1.57, 7.08], [0.92, 0.94, 8.29], [4.36, 4.37, 8.29], [0.98, 4.31, 8.2], [4.46, 0.84, 8.54], [1.78, 1.75, 9.57], [3.54, 3.51, 9.57], [1.76, 3.53, 9.54], [3.57, 1.72, 9.7], [0.01, 5.29, 10.84], [0.88, 2.67, 10.84], [4.46, 2.69, 10.86], [2.6, 0.83, 10.86], [2.63, 4.42, 10.84], [3.54, 3.54, 12.1], [1.75, 1.75, 12.1], [3.54, 1.75, 12.1], [1.75, 3.54, 12.1], [4.42, 4.43, 13.34], [0.87, 0.88, 13.34], [4.38, 0.92, 13.36], [0.92, 4.38, 13.37], [2.64, 2.65, 14.39], [3.51, 0.05, 14.63], [1.78, 5.26, 14.63], [0.04, 3.52, 14.63], [5.24, 1.79, 14.63], [1.03, 1.04, 15.82], [4.26, 4.27, 15.82], [0.66, 4.63, 16.18], [4.62, 0.67, 16.17], [2.07, 2.08, 16.73], [3.21, 3.22, 16.73], [1.57, 3.72, 17.43], [3.71, 1.58, 17.43], [3.97, 3.97, 28.82], [3.97, 1.33, 28.76], [3.97, 1.32, 26.35], [3.97, 3.97, 26.5], [3.97, 3.98, 23.89], [3.97, 1.33, 23.89], [3.94, 1.35, 21.39], [3.93, 3.94, 21.33], [4.05, 4.06, 18.84], [3.87, 1.43, 18.96], [1.32, 1.32, 28.82], [1.32, 3.97, 28.76], [1.32, 3.97, 26.35], [1.32, 1.33, 26.5], [1.32, 1.33, 23.89], [1.32, 3.98, 23.89], [1.34, 3.95, 21.4], [1.35, 1.37, 21.33], [1.24, 1.25, 18.84], [1.42, 3.88, 18.96]], "largest_force_eV_per_A": 0.011}, "run_times": ["structure search with the learned potential PET-MAD and D3 (59 atoms): 162 s on 16 vCPUs (AMD EPYC).", "r²SCAN+rVV10 relaxation of a slab in our DFT code, 2 runs (20 to 59 atoms): 64 to 363 s each on 16 vCPUs (AMD EPYC).", "r²SCAN+rVV10 single point of a slab in our DFT code, 2 runs (20 to 59 atoms): 42 to 150 s each on 16 vCPUs (AMD EPYC).", "r²SCAN+rVV10 relaxation of a slab in our DFT code (39 atoms): 60 s on 16 vCPUs (AMD EPYC).", "r²SCAN+rVV10 single point of a slab in our DFT code (39 atoms): 10 s on 16 vCPUs (AMD EPYC)."]}